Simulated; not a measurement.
{"formula": "Ca4ZnO5", "space_group": "I4", "property": "Raman spectrum", "method": {"name": "harmonic modes at Γ, from force constants, Born charges and Raman tensors by perturbation theory in r²SCAN, with Placzek's formula for a powder's areas at 532 nm and 300 K, off resonance", "program": "The DFT code, with our own scripts for the modes, their symmetries and their areas", "known_error": "In our tests on 40 insulators, half of 110 measured Raman lines were met within 1.4%, and nine in ten within 7%; the line of largest area was the one that is measured strongest in 8 of 10 crystals (whose spectra we took from memory), and no efficiency was set against a measured one."}, "notes": ["Strongest means of largest area. Widths aren't calculated, and a narrow line may stand taller.", "Only a few kinds of bond are examined in naming a mode's motion, so it may also stretch others.", "The remaining notes are on the crystal's structure and ground state.", "The gap in r²SCAN is typically 20 to 30% too narrow, by our tests."], "caution": "Some of these results are doubtful; see the notes after them.", "structure": {"cell": {"a": 7.385, "c": 4.776}, "sites": [["Ca", "8c", 0.1011, 0.2965, 0], ["Zn", "2a", 0, 0, 0.4659], ["O", "2a", 0, 0, 0.0358], ["O", "8c", 0.0942, 0.2891, 0.5036]], "relaxed_in": "r²SCAN", "starting_structure": "a calculated one from the Alexandria database"}, "values": {"lines_allowed_by_symmetry": 20, "strongest_line_cm-1": 399, "strongest_line_percent_of_area": 32, "strongest_line_efficiency_1e-9_per_cm_per_sr": 33, "total_efficiency_1e-9_per_cm_per_sr": 100, "lines": [{"frequency_cm-1": 102, "symmetry": "E", "area_percent_of_strongest": "<1", "kinetic_energy_and_motion": "Zn 70%, O 19%; stretches Zn–O antisymmetrically"}, {"frequency_cm-1": 168, "symmetry": "A", "area_percent_of_strongest": 84, "kinetic_energy_and_motion": "Zn 75%, Ca 22%"}, {"frequency_cm-1": 197, "symmetry": "B", "area_percent_of_strongest": 3, "kinetic_energy_and_motion": "O 97%; stretches Zn–O antisymmetrically"}, {"frequency_cm-1": 222, "symmetry": "A", "area_percent_of_strongest": 1, "kinetic_energy_and_motion": "Ca 98%"}, {"frequency_cm-1": 227, "symmetry": "B", "area_percent_of_strongest": 1, "kinetic_energy_and_motion": "Ca 97%"}, {"frequency_cm-1": 239, "symmetry": "B", "area_percent_of_strongest": "<1", "kinetic_energy_and_motion": "Ca 95%"}, {"frequency_cm-1": 243, "symmetry": "E", "area_percent_of_strongest": 1, "kinetic_energy_and_motion": "Ca 87%"}, {"frequency_cm-1": 244, "symmetry": "E", "area_percent_of_strongest": 1, "kinetic_energy_and_motion": "Ca 66%, O 31%"}, {"frequency_cm-1": 272, "symmetry": "A", "area_percent_of_strongest": 6, "kinetic_energy_and_motion": "O 74%, Ca 25%"}, {"frequency_cm-1": 298, "symmetry": "E", "area_percent_of_strongest": 8, "kinetic_energy_and_motion": "Ca 65%, O 30%"}, {"frequency_cm-1": 301, "symmetry": "A", "area_percent_of_strongest": 55, "kinetic_energy_and_motion": "Ca 67%, O 31%"}, {"frequency_cm-1": 311, "symmetry": "B", "area_percent_of_strongest": 6, "kinetic_energy_and_motion": "Ca 98%"}, {"frequency_cm-1": 346, "symmetry": "B", "area_percent_of_strongest": "<1", "kinetic_energy_and_motion": "O 93%; bends ZnO₅ groups"}, {"frequency_cm-1": 347, "symmetry": "E", "area_percent_of_strongest": 11, "kinetic_energy_and_motion": "O 93%; turns ZnO₅ groups"}, {"frequency_cm-1": 352, "symmetry": "A", "area_percent_of_strongest": 10, "kinetic_energy_and_motion": "O 81%, Ca 19%"}, {"frequency_cm-1": 376, "symmetry": "A", "area_percent_of_strongest": 10, "kinetic_energy_and_motion": "O 90%; turns ZnO₅ groups"}, {"frequency_cm-1": 393, "symmetry": "E", "area_percent_of_strongest": 4, "kinetic_energy_and_motion": "O 92%; bends ZnO₅ groups"}, {"frequency_cm-1": 399, "symmetry": "A", "area_percent_of_strongest": 100, "kinetic_energy_and_motion": "O 95%; stretches Zn–O symmetrically"}, {"frequency_cm-1": 443, "symmetry": "E", "area_percent_of_strongest": "<1", "kinetic_energy_and_motion": "O 96%; bends ZnO₅ groups"}, {"frequency_cm-1": 453, "symmetry": "B", "area_percent_of_strongest": 8, "kinetic_energy_and_motion": "O 99%; bends ZnO₅ groups"}], "optical_modes_by_where_symmetry_allows_them": {"Raman": "6B", "Raman and infrared": "7A + 7E"}, "mean_electronic_permittivity": 3.77}, "ground_state": {"method": "r²SCAN", "program": "dft", "energy_above_hull_meV_per_atom": 61, "magnetic_order": "none"}, "notes_on_the_results": {"notes": ["The line at 168 cm⁻¹ is 84% as strong as the strongest, so a small error could make them change places.", "In the vibration at 399 cm⁻¹, with the largest move of an atom taken as 0.1 Å, the first-order changes of length include +0.09 Å for Zn–O (2.05 to 2.25 Å long) and −0.08 to +0.04 Å for Ca–O (2.32 to 2.44 Å long, and changing most at 2.44).", "For the three strongest lines, the sites with at least 15% of the kinetic energy are: O2 (79%) and O1 (16%) in the A line at 399 cm⁻¹; Zn (75%) and Ca (22%) in the A line at 168 cm⁻¹; Ca (67%) and O2 (31%) in the A line at 301 cm⁻¹. An element's sites are numbered in the structure's order.", "Polar modes are given at their transverse frequencies, with only the Raman area that is scattered within about 15 cm⁻¹ of those. Their longitudinal and oblique waves scatter at other frequencies, up to 580 cm⁻¹, and are left out of the lines, the total and the shares.", "A separate calculation of its harmonic spectrum, by frozen waves, found no imaginary mode at its own wavevectors."]}, "run_times": {"this_property": ["r²SCAN DFPT Γ-point phonons, permittivity and Born charges with their ground state (10 atoms, 81 k-points, further k-points of its own for the field's response): 53 s on 4 vCPUs (Intel Xeon Platinum 8488C).", "r²SCAN DFPT Raman tensors and χ⁽²⁾ with their ground state (10 atoms, 4×4×4 k-mesh, 5×5×5 k-mesh for the density and further k-points of its own for the field's response): 45 s on 16 vCPUs (AMD EPYC).", "Together these used 16 vCPU-minutes."]}}